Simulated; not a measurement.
{"formula": "Li3Sc2(PO4)3", "space_group": "P2_1/c", "property": "band gap", "method": {"name": "HSE06, without phonons or spin–orbit coupling, but for the values that name the coupling", "program": "dft"}, "notes": ["HSE06's band edges were sought on its k-mesh, at points where the ground state's bands lie at or near their edges, and where its own levels pointed to a narrower gap. So a place that symmetry doesn't fix is usually taken from those bands, and is only rough.", "Coordinates of k are in the reciprocal axes of the conventional cell."], "values": {"band_gap_eV": 6.98, "gap_type": "indirect", "valence_top_at": "Γ", "conduction_bottom_at": "near k = (0.3, 0.33, −0.35)", "least_direct_gap_eV": 7.01, "least_direct_gap_at": "near k = (0, 0.11, 0)", "band_gap_with_spin_orbit_eV": 6.98}, "structure": {"cell": {"a": 8.876, "b": 8.803, "c": 15.15, "beta": 126.01}, "sites": [["Li", "4e", 0.1102, 0.2308, 0.3211], ["Li", "4e", 0.2745, 0.0837, 0.1998], ["Li", "4e", 0.3337, 0.7053, 0.2572], ["Sc", "4e", 0.1487, 0.5473, 0.3929], ["Sc", "4e", 0.3521, 0.5345, 0.1067], ["P", "4e", 0.027, 0.2454, 0.9899], ["P", "4e", 0.2465, 0.5962, 0.8475], ["P", "4e", 0.4465, 0.1151, 0.8464], ["O", "4e", 0.028, 0.1369, 0.0701], ["O", "4e", 0.0949, 0.1637, 0.9295], ["O", "4e", 0.1133, 0.0289, 0.2686], ["O", "4e", 0.1551, 0.7448, 0.31], ["O", "4e", 0.1612, 0.1257, 0.5571], ["O", "4e", 0.1712, 0.6969, 0.0971], ["O", "4e", 0.2627, 0.0951, 0.8341], ["O", "4e", 0.3089, 0.562, 0.9621], ["O", "4e", 0.3866, 0.5942, 0.5346], ["O", "4e", 0.4088, 0.6007, 0.8361], ["O", "4e", 0.4512, 0.2241, 0.3082], ["O", "4e", 0.457, 0.5089, 0.2774]], "relaxed_in": "r²SCAN", "starting_structure": "a calculated one from the Materials Project"}, "ground_state": {"method": "r²SCAN", "program": "dft", "energy_above_hull_meV_per_atom": 19, "band_gap_eV": 5.49, "magnetic_order": "none"}, "notes_on_the_results": {"notes": ["Spin–orbit coupling doesn't change the gap in r²SCAN on this structure, and so is taken not to change HSE06's."], "on_the_method": {"known_error": "In our tests on 19 crystals other than halides to which it gave over 6 eV, HSE06 missed the measured gap, mostly an edge of absorption, by 0.65 eV on average, and was usually too narrow."}}, "run_times": {"this_property": ["HSE06 single point with band energies (80 atoms, 8 k-points, bands at 6 k-points): 40 s on 32 vCPUs (AMD EPYC).", "r²SCAN+SOC single point with band energies (80 atoms, 12 k-points, with a search for the band edges over many further k-points): 89 s on 16 vCPUs (AMD EPYC).", "Together these used 45 vCPU-minutes.", "Of these, the runs added for a study of the band edges with spin–orbit coupling (methods run: r²SCAN+SOC) used 24 vCPU-minutes.", "A calculation may also rest on runs that weren't added for it."]}}